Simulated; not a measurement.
{"material": "amorphous Sn₆₆Al₂₇W₇ oxide", "family": "amorphous oxide semiconductors", "design": {"base": "Sn", "second": "Al", "second_percent": 27, "third": "W", "third_percent": 7, "fourth": null, "fourth_percent": 0}, "nominal_atomic_percent": {"Al": 9.2, "O": 65.93, "Sn": 22.49, "W": 2.39}, "method": "One cell of this glass, which learned potentials quenched from the melt and DFT then relaxed. One cell's values scatter about the glass's. Springs kept the hot anions from pairing. So fast a quench leaves more disorder than a real glass has, and the composition may really crystallise or unmix. VASP then calculated the cells in r²SCAN+rVV10 at one k-point, without spin. A cell counts as relaxed if no force is over 0.15 eV/Å. A learned potential proposes how the ions follow a strain or a field, and directions in which it slides are pinned. That can leave one cell's modulus a fifth too high. The moduli are Voigt's averages, an upper bound. Neighbours are counted within 1.32 times the cation's usual distance to its three nearest anions, and their means are over the cations. The mean bond length averages each kind of bond's median. The formation energy is from the elements' crystals and molecules, whose runs had their own cutoff and k-meshes, with no correction. The electrons' responses are plain r²SCAN's. The spectrum is of independent electrons on a finer mesh, with the empty bands raised by HSE06's shift. Tauc's line is fitted where α is 30,000 to 200,000 per cm, and no gap is given where it ends well below the cells' lowest transitions. The index is at 633 nm, from ε∞ in a finite field, with that spectrum's dispersion.", "check_against_measurements": {"summary": "Against measurements on dense films and bulk glasses of oxides and oxynitrides, this method's mean error, and its root-mean-square error in a change, were: density 1% low and 5% (45 cases); Young's modulus 18% low and 21% (29 cases); index 1% high and 3% (34 cases); dielectric constant κ 3% low and 37% (76 cases); Tauc gap 13% low and 23% (31 cases, and 1 with no value). Over amorphous materials of all sorts, they were 1% high and 2% for 50 bond lengths, and 1% high and 13% for 53 coordination numbers. No formation energy or thermal conductivity was compared.", "properties": {"density": {"bar": "met", "least_change_taken_as_resolved": "12%"}, "Young's modulus": {"bar": "missed, with an error in a change of 21% (23% among films), against a bar of 11% and 64% for predicting no change", "least_change_taken_as_resolved": "26%"}, "refractive index": {"bar": "missed, with an error in a change of 4.1% among films, against a bar of 3.5% and 19% for predicting no change", "least_change_taken_as_resolved": "7%"}, "dielectric constant κ": {"bar": "missed, with an error in a change of 37% (45% among films), against a bar of 15% and 90% for predicting no change", "least_change_taken_as_resolved": "57%"}, "mean bond length": {"bar": "missed, with an error in a change of 2.7% among films, against a bar of 2% and 22% for predicting no change", "least_change_taken_as_resolved": "4%"}, "mean coordination number": {"bar": "missed, with an error in a change of 13% (15% among films), against a bar of 10% and 69% for predicting no change", "least_change_taken_as_resolved": "17%"}}}, "atoms_in_the_cell": {"Al": 10, "O": 67, "Sn": 23, "W": 2}, "density_g_per_cm3": 6.106, "youngs_modulus_gpa": 156.112, "mean_coordination": 5.686, "mean_bond_length_angstrom": 2.005, "formation_energy_ev_per_atom": -2.132, "static_dielectric_constant": 13.982, "refractive_index": 2.014, "tauc_gap_ev": 2.841, "bulk_modulus_gpa": 124.915, "shear_modulus_gpa": 60.428, "electronic_dielectric_constant": 3.887, "hse06_gap_between_levels_at_gamma_ev": 2.652, "failures": [], "structure_from_the_learned_potential": {"cubic_cell_side_angstrom": 10.679, "positions_angstrom": {"Al": [[6.075, 7.706, 1.633], [5.623, 8.101, 4.837], [5.343, 1.235, 7.866], [6.423, 2.521, 10.413], [8.821, 8.959, 0.552], [4.613, 5.175, 0.521], [3.803, 8.922, 2.831], [3.979, 7.799, 10.144], [3.41, 6.635, 6.821], [8.212, 3.353, 7.545]], "O": [[0.394, 5.908, 4.811], [7.392, 2.651, 3.844], [3.115, 6.536, 4.954], [8.343, 2.019, 6.362], [0.644, 6.359, 9.901], [1.264, 9.696, 4.741], [8.695, 5.136, 3.831], [6.633, 3.003, 8.579], [9.065, 0.37, 4.563], [6.551, 9.46, 5.643], [10.438, 9.445, 9.4], [10.287, 3.431, 4.868], [3.661, 2.236, 7.768], [3.237, 1.203, 4.953], [9.632, 4.626, 7.507], [2.779, 2.713, 2.54], [1.642, 5.285, 2.497], [1.835, 10.624, 7.629], [4.004, 9.155, 4.623], [1.328, 3.535, 9.625], [1.865, 5.51, 7.337], [6.945, 6.784, 4.638], [4.568, 5.049, 2.209], [2.204, 8.012, 2.72], [4.331, 4.969, 6.847], [4.698, 9.003, 1.001], [7.948, 10.138, 10.266], [7.693, 8.514, 1.89], [5.466, 6.782, 0.179], [3.498, 6.914, 8.623], [5.192, 8.776, 9.132], [2.365, 3.839, 5.058], [8.061, 2.294, 0.479], [9.115, 2.259, 8.755], [5.171, 7.826, 3.109], [0.301, 1.175, 10.006], [10.229, 7.365, 7.284], [2.775, 0.644, 10.312], [5.629, 1.892, 6.186], [5.737, 1.695, 1.292], [0.73, 1.354, 4.087], [7.093, 6.144, 2.022], [2.294, 8.554, 10.644], [0.854, 2.47, 7.001], [2.14, 8.198, 6.595], [3.005, 6.206, 0.376], [10.554, 8.819, 1.235], [6.173, 4.212, 0.252], [6.925, 0.174, 7.749], [9.977, 8.264, 3.987], [4.968, 4.053, 4.468], [7.248, 5.856, 8.817], [7.077, 4.407, 6.532], [8.694, 7.336, 10.355], [4.561, 10.389, 7.267], [10.071, 6.297, 2.009], [9.889, 10.563, 7.056], [3.625, 0.041, 2.456], [9.125, 0.162, 1.825], [1.195, 0.21, 2.065], [5.086, 7.648, 6.578], [9.168, 4.722, 10.197], [7.683, 8.375, 7.946], [6.521, 0.158, 3.404], [10.378, 3.09, 1.812], [4.167, 4.464, 9.562], [5.392, 1.196, 9.639]], "Sn": [[1.18, 7.024, 1.15], [0.607, 4.471, 6.253], [3.039, 10.087, 6.051], [7.067, 0.792, 5.193], [8.787, 0.247, 8.723], [2.305, 5.333, 9.294], [5.736, 4.785, 8.179], [1.105, 10.149, 0.157], [8.494, 7.069, 3.233], [6.928, 4.566, 4.544], [10.314, 10.132, 3.248], [3.295, 5.0, 3.606], [7.524, 5.694, 0.161], [0.486, 9.048, 7.593], [10.507, 4.565, 3.114], [10.195, 1.545, 5.75], [9.977, 2.917, 10.563], [1.885, 1.783, 8.697], [7.558, 1.385, 2.238], [9.538, 6.281, 8.787], [3.993, 3.076, 5.942], [4.562, 0.283, 0.525], [1.36, 7.639, 4.595]], "W": [[6.115, 8.988, 7.588], [2.373, 1.222, 3.271]]}}, "structure_relaxed_by_dft": {"cubic_cell_side_angstrom": 10.649, "positions_angstrom": {"Al": [[6.047, 7.667, 1.643], [5.595, 8.066, 4.826], [5.359, 1.255, 7.848], [6.409, 2.515, 10.379], [8.782, 8.977, 0.597], [4.589, 5.151, 0.51], [3.796, 8.896, 2.814], [3.979, 7.783, 10.119], [3.412, 6.616, 6.807], [8.185, 3.349, 7.516]], "O": [[0.382, 5.901, 4.807], [7.374, 2.636, 3.824], [3.128, 6.515, 4.935], [8.311, 2.014, 6.34], [0.623, 6.37, 9.855], [1.251, 9.663, 4.774], [8.663, 5.109, 3.82], [6.593, 2.967, 8.535], [9.027, 0.361, 4.54], [6.533, 9.433, 5.616], [10.419, 9.414, 9.345], [10.241, 3.422, 4.859], [3.66, 2.23, 7.753], [3.214, 1.208, 4.939], [9.592, 4.63, 7.493], [2.766, 2.713, 2.497], [1.63, 5.284, 2.499], [1.838, 10.604, 7.612], [3.999, 9.14, 4.605], [1.304, 3.528, 9.607], [1.869, 5.492, 7.314], [6.919, 6.763, 4.642], [4.566, 4.959, 2.187], [2.189, 8.007, 2.709], [4.317, 4.947, 6.833], [4.697, 8.983, 1.017], [7.915, 10.133, 10.245], [7.653, 8.483, 1.914], [5.439, 6.758, 0.188], [3.51, 6.877, 8.609], [5.206, 8.739, 9.114], [2.344, 3.819, 5.026], [8.048, 2.295, 0.476], [9.089, 2.267, 8.725], [5.121, 7.751, 3.107], [0.292, 1.163, 9.977], [10.211, 7.343, 7.232], [2.773, 0.66, 10.288], [5.608, 1.872, 6.152], [5.717, 1.723, 1.294], [0.712, 1.336, 4.069], [7.063, 6.109, 2.033], [2.314, 8.542, 10.599], [0.862, 2.464, 6.986], [2.169, 8.163, 6.594], [2.984, 6.188, 0.386], [10.535, 8.78, 1.214], [6.161, 4.216, 0.191], [6.926, 0.173, 7.737], [9.952, 8.238, 3.969], [4.956, 4.03, 4.464], [7.225, 5.85, 8.798], [7.051, 4.408, 6.526], [8.65, 7.354, 10.338], [4.563, 10.366, 7.273], [10.023, 6.271, 1.993], [9.864, 10.538, 7.018], [3.625, 0.051, 2.456], [9.091, 0.101, 1.806], [1.2, 0.193, 2.054], [5.077, 7.633, 6.572], [9.154, 4.726, 10.176], [7.7, 8.338, 7.905], [6.485, 0.143, 3.364], [10.35, 3.072, 1.809], [4.121, 4.42, 9.543], [5.387, 1.182, 9.619]], "Sn": [[1.157, 7.005, 1.142], [0.588, 4.467, 6.246], [3.052, 10.062, 6.051], [7.042, 0.791, 5.153], [8.784, 0.253, 8.705], [2.277, 5.325, 9.274], [5.708, 4.773, 8.183], [1.107, 10.112, 0.143], [8.468, 7.044, 3.243], [6.904, 4.548, 4.542], [10.296, 10.104, 3.249], [3.296, 4.978, 3.588], [7.522, 5.69, 0.176], [0.49, 9.029, 7.534], [10.473, 4.55, 3.109], [10.161, 1.549, 5.729], [9.964, 2.921, 10.523], [1.888, 1.785, 8.678], [7.545, 1.373, 2.22], [9.466, 6.31, 8.746], [3.969, 3.061, 5.925], [4.554, 0.295, 0.534], [1.375, 7.61, 4.582]], "W": [[6.125, 8.978, 7.569], [2.362, 1.226, 3.25]]}}, "run_times": ["melt and quench on the learned potential PET-MAD-S 1.6 (with VASP's single points, to correct its pressure), 6 runs (98 to 102 atoms): 4,930 to 7,059 s each on 16 vCPUs (AMD EPYC).", "r²SCAN+rVV10 relaxation in VASP, 6 runs (98 to 102 atoms): 670 to 2,008 s each on 16 vCPUs (AMD EPYC).", "r²SCAN response to a field in VASP, 4 runs (98 to 102 atoms): 2,530 to 3,827 s each on 16 vCPUs (AMD EPYC).", "r²SCAN response to a field in VASP (again, by damped steps, as the Born charges had missed their sum rule) (102 atoms): 5,525 s on 16 vCPUs (AMD EPYC).", "r²SCAN+rVV10 force constants in VASP, 4 runs (98 to 102 atoms): 774 to 1,429 s each on 16 vCPUs (AMD EPYC).", "r²SCAN+rVV10 elastic constants in VASP, 6 runs (98 to 102 atoms): 1,413 to 1,825 s each on 16 vCPUs (AMD EPYC).", "HSE06 levels in VASP, 4 runs (98 to 102 atoms): 292 to 704 s each on 16 vCPUs (AMD EPYC).", "r²SCAN optical spectrum in VASP, 4 runs (98 to 102 atoms): 1,154 to 3,105 s each on 16 vCPUs (AMD EPYC)."]}